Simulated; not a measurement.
{"formula": "Na4NpS5", "space_group": "I4/m", "property": "magnetic ground state among collinear orders", "method": {"name": "r²SCAN", "program": "dft", "known_error": "On compounds of Ce, Yb and the actinides in our tests, it told rightly whether a magnet has a net moment or is an antiferromagnet in 29 of 41, and gave moments to 30 of 43 that have no magnetic order."}, "notes": ["The moments are spins alone, and a site's is that within a sphere whose radius is about 0.4 of its atom's shortest bond.", "A label such as S2 counts that element's sites, in the structure's order.", "The values with spin–orbit coupling rest on a further run, with no atom moved and the spins started along c. All the others leave it out. A small change in an actinide's spin doesn't show that the coupling matters little.", "A partly filled 5f shell has several states in r²SCAN, and a calculation can end in one that is up to 0.1 eV per atom above the lowest, with another gap and another ranking of the magnetic orders.", "The moments on neptunium are the spins alone, without the orbital moment, which opposes the spin and is usually as large or larger. The real moments on neptunium, and their order, may be quite different, or they may vanish.", "r²SCAN puts the filled 5f levels of neptunium too high and the empty ones too low, so the real gap may be much wider than r²SCAN's.", "With spin–orbit coupling a gap in r²SCAN is usually too narrow, so it needn't be nearer the real one than the gap without."], "caution": "Some of these results are doubtful; see the notes after them.", "values": {"magnetic_order": "antiferromagnetic", "kind_of_order_is_decided_in_this_method": true, "net_moment_μB_per_formula_unit": 0.0, "site_moments_μB": {"Np": [1.69, -1.69], "S2": [0.12, -0.12]}, "with_spin_orbit": {"sizes_of_spin_moments_μB": {"Np": 1.48}}, "without_it_on_the_same_k_points": {"sizes_of_spin_moments_μB": {"Np": 1.69}}, "list_of_orders": [{"order": "the ground state's order (spins opposed in all of the Np–Np pairs at 5.51 Å and half at 6.91 Å)", "energy_meV_per_magnetic_atom": -11.7}, {"order": "spins opposed in none of the Np–Np pairs at 5.51 Å and all at 6.91 Å", "energy_meV_per_magnetic_atom": -3.0}, {"order": "spins opposed in none of the Np–Np pairs at 5.51 Å and half at 6.91 Å", "energy_meV_per_magnetic_atom": -2.6}, {"order": "parallel spins", "energy_meV_per_magnetic_atom": 0}]}, "structure": {"cell": {"a": 8.967, "c": 5.512}, "sites": [["Na", "8h", 0.2004, 0.3989, 0], ["Np", "2a", 0, 0, 0], ["S", "2b", 0, 0, 0.5], ["S", "8h", 0.0825, 0.7329, 0]], "relaxed_in": "r²SCAN", "starting_structure": "a calculated one from the Alexandria database"}, "ground_state": {"method": "r²SCAN", "program": "dft", "energy_above_hull_meV_per_atom": 73}, "notes_on_the_results": {"notes": ["By their coarse meshes of k-points, the list's energies can be several meV off.", "Spins are opposed in all of the Np–Np pairs at 5.51 Å and in half at 6.91 Å. The spins form alternating (101) layers, 4.7 Å apart. The pairs that S bridges at over 140° are Np–S–Np at 5.51 Å (180°), all opposed.", "This is the lowest state found from five collinear starts. The list's distances and energies, per Np, are from rougher runs with fewer k-points, on the structure relaxed from parallel spins. With the full k-points, and relaxed only where that promised a gain, this state lies 11.7 meV per Np below parallel spins. Relaxing this order promised next to no gain, so its structure is the one to which the parallel start relaxed. The list leaves out the state without moments, which lies at +757."]}}